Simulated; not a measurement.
{"formula": "YInF6", "space_group": "Fm-3m", "property": "point defect", "of": {"defect": "F vacancy"}, "method": {"name": "r²SCAN supercell at one k-point, searched from several starting structures in PBEsol, corrected for its size, and set against HSE06's band edges", "program": "VASP 6.6.1, with our DFT code for the band edges and the permittivity, and pydefect 0.10.1 for the correction", "known_error": "Seven anion vacancies' levels were 0.6 eV from measured ones on average; formation energies were 0.5 eV off for Schottky and Frenkel pairs, nearly all in halides, and a like calculation of neutral oxygen vacancies was 0.8 eV off."}, "notes": ["Charges from +1 to −1 were calculated, in a supercell of 48 atoms whose images lie 10.4 Å apart. There, at one mean-value k-point, away from Γ, VASP relaxed eight defect structures with PBEsol, and then, with r²SCAN, the best at each charge that the defect held. A relaxation stops, often at its first step in the second functional, once it is predicted to gain under 4 meV more in the first or 8 meV in the second, and that gain is counted. One that runs out of steps may have up to 50 meV left. The size correction (after Kumagai and Oba) uses a static permittivity of 5.5.", "The remaining notes are on the crystal's structure and ground state.", "The gap of a halide in r²SCAN is typically 25 to 35% too narrow, by our tests."], "caution": "Some of these results are doubtful; see the notes after them.", "structure": {"cell": {"a": 8.488}, "sites": [["Y", "4a", 0, 0, 0], ["In", "4b", 0.5, 0.5, 0.5], ["F", "24e", 0.2558, 0, 0]], "relaxed_in": "r²SCAN", "starting_structure": "a calculated one from the Alexandria database"}, "values": {"host_band_gap_eV": 8.29, "stable_charges": [1, 0, -1], "transition_levels": [{"charges": "+1/0", "above_valence_band_eV": 5.89, "below_conduction_band_eV": 2.41}, {"charges": "0/-1", "above_valence_band_eV": 6.29, "below_conduction_band_eV": 2.0}], "formation_energy_with_fermi_level_at_valence_band_top_eV": {"+1": -3.88, "0": 2.0, "-1": 8.3}, "formation_energy_with_fermi_level_in_mid_gap_eV": 0.26, "growth_for_these_energies": {"favours_the_defect": "most", "chemical_potentials_from_elements_at_0_K_eV": {"F": -3.72}, "in_equilibrium_with": ["the phases into which the crystal would decompose, in its place", "solid InF₃ from the Materials Project", "solid InF₂ from Alexandria"]}, "opposite_growth": {"chemical_potentials_from_elements_at_0_K_eV": {"F": -1.09}, "in_equilibrium_with": ["the phases into which the crystal would decompose, in its place", "F₂ gas at 1000 K and 1 bar"], "adds_to_formation_energy_eV": 2.63}, "unpaired_electrons": {"+1": 0, "0": 1, "-1": 0}, "capture_of_a_carrier": {"charge_before": 0, "captures": "hole", "zero_phonon_line_eV": 5.89, "relaxation_energy_eV": 2.25, "mean_phonon_energy_meV": 44, "huang_rhys_factor": 50.9, "classical_barrier_to_nonradiative_capture_eV": 1.47, "emission_peak_if_radiative_eV": 3.64, "emission_width_at_300_K_eV": 0.89}}, "ground_state": {"method": "r²SCAN", "program": "our DFT code", "energy_above_hull_meV_per_atom": 53, "magnetic_order": "none"}, "notes_on_the_results": {"notes": ["Aligned by the mean electrostatic potential, HSE06's valence-band top lies 1.10 eV below r²SCAN's, and its conduction-band bottom 0.31 eV above r²SCAN's, whose gap is 6.89 eV with the supercell's settings. Unless it is said below, a deep level stays put while those edges move, so its depth changes by that edge's shift.", "At a charge of +1, its nearest In (at first 2.07 Å away) moves about 0.15 Å outwards, and its nearest Y (at first 2.17 Å away) moves about 0.15 Å outwards. At a charge of 0, with one unpaired electron and 60% of the atoms' spin on one In, its nearest In (at first 2.07 Å away) moves about 0.3 Å inwards, and its nearest Y (at first 2.17 Å away) moves about 0.15 Å outwards. At a charge of −1, one In atom nearby moves 1.0 Å towards the site, and then has 4 F at 2.27 Å.", "These energies put the crystal 53 meV per atom above its competing phases of other formulas, so it is taken as level with them, which narrows the chemical potentials' range or fixes them.", "At a charge of 0 the defect can capture a hole from the valence-band top, which frees 5.89 eV. The atoms then move, by 6.0 amu^½ Å in mass-weighted distance, and give 2.25 eV to phonons, so the emission peaks at 3.64 eV. Of that relaxation, 0.67 eV is the correction for the cell's size, mostly for the ions' polarisation beyond it. The motion and its forces are only those within the cell. By the forces that set off that motion, the phonons' mean energy is 44 meV, and so the Huang–Rhys factor is 51. That makes the band 0.74 eV wide at half its height in the cold, and 0.89 eV at 300 K. The two states' parabolas cross 1.5 eV up, which is the classical barrier to capture without light. Any error in HSE06's gap passes into these energies. Stiff modes rule the phonons' mean energy, so the Huang–Rhys factor is a lower bound. The hole is taken from its band's edge, though by this method it first traps itself in this crystal, by 1.83 eV, which would lower the zero-phonon line by as much. In our tests in GaN, this method's emission peaks were 0.15 to 0.9 eV too low.", "F₂ is taken as no richer than at 1000 K and 1 bar, and all else is at 0 K. With the Fermi level less than 3.88 eV above the valence-band top its energy is below zero, so it would form until it had pushed the Fermi level back. No growth is in equilibrium with so unstable a crystal. Its own atoms' chemical potentials are on average 0.05 eV higher than those that are used, and one element's may be many times that, which would shift the formation energies, but not the levels.", "Only the nearest neighbours are listed, so longer bonds may be left out. HSE06 often makes so wide a gap too narrow, by a few tenths of an eV or, in the widest, by over 2 eV, so levels may lie further from one edge or both than is given, and one just inside the true gap may be missed. The edges' error also passes into the formation energies of charged states, and of those with a shallow or localised carrier."]}, "run_times": {"this_property": ["Our DFT code, r²SCAN single point (8 atoms, 4×4×4 k-mesh): 7 s on 4 vCPUs (Intel Xeon).", "Our DFT code, HSE06 single point (8 atoms, 3×3×3 k-mesh): 4 s on 16 vCPUs (AMD EPYC).", "Our DFT code, r²SCAN single point with band energies (8 atoms, 5×5×5 k-mesh, bands at 4 k-points): 8 s on 4 vCPUs (Intel Xeon).", "Our DFT code, r²SCAN DFPT Γ-point phonons, permittivity and Born charges with their ground state (8 atoms, 4×4×4 k-mesh, further k-points of its own for the field's response): 26 s on 4 vCPUs (AMD EPYC).", "pydefect, finite-size charge corrections, 9 runs: 2 to 3 s each on 4 vCPUs, summing to 22 s.", "Its runs, timed or not, include those on the perfect crystal, and any on an element, but not those behind its hull of competing phases."]}}